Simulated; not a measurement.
{"formula": "Fr2RbV3F12", "space_group": "R-3", "property": "band gap", "method": {"name": "HSE06, without phonons or spin–orbit coupling, but for the values that name the coupling", "program": "dft", "known_error": "In our tests on 44 magnetic insulators of 3d metals, HSE06 missed the measured gap, mostly an edge of absorption, by 0.7 eV on average, and was usually too wide."}, "notes": ["Excitations within a partly filled d shell can absorb light far below this gap.", "That is with the moments along c, and is only an estimate, since a magnet's band edges may be other states in the two methods.", "Coordinates of k are in the reciprocal axes of the conventional cell.", "The remaining notes are on the crystal's structure and ground state.", "Nearly all the compounds of Fr from which the hull is built are copies of like elements' compounds, so a missing competing phase is likelier than usual.", "r²SCAN+U can choose the wrong magnetic order, or give one to a crystal that really has none.", "With a U, an order of the d orbitals can distort a crystal far more than it really does."], "caution": "The crystal's structure or ground state is in some doubt; see the notes after the results.", "structure": {"cell": {"a": 7.541, "c": 19.19}, "sites": [["Fr", "6c", 0, 0, 0.386], ["Rb", "3a", 0, 0, 0], ["V", "9d", 0.5, 0, 0.5], ["F", "18f", 0.0386, 0.5169, 0.403], ["F", "18f", 0.08, 0.545, 0.8216]], "relaxed_in": "r²SCAN+U (U = 1 eV on V)", "starting_structure": "a guess, made by putting other elements into another crystal's structure, with its cell estimated from like compounds, by learned potentials and a fit to DFT's volumes"}, "values": {"band_gap_eV": 3.35, "gap_type": "direct", "valence_top_at": "zone-boundary point k = (0, 0, 1.5)", "conduction_bottom_at": "zone-boundary point k = (0, 0, 1.5)", "least_direct_gap_eV": 3.35, "band_gap_with_spin_orbit_eV": 3.35, "sizes_of_the_largest_moments_within_atomic_spheres_μB": {"V": 1.51}}, "ground_state": {"method": "r²SCAN+U", "program": "dft", "energy_above_hull_meV_per_atom": 0, "band_gap_eV": 1.79, "band_gap_with_spin_orbit_eV": 1.78, "magnetic_order": "ferromagnetic", "kind_of_order_is_decided_in_this_method": false}, "notes_on_the_results": {"notes": ["Both edges belong to the majority spin.", "Spin–orbit coupling doesn't change the gap in r²SCAN+U on this structure, and so is taken not to change HSE06's.", "The remaining notes are on the crystal's structure and ground state.", "The crystal's structure is within 0.1 Å of space group R-3m.", "The crystal's relaxation began in space group R-3m with 18 atoms in the primitive cell, and didn't keep that symmetry.", "The magnetic order is undecided, since the lowest states are too close to rank with confidence."]}, "run_times": {"this_property": ["HSE06 single point with band energies (18 atoms, 3×3×3 k-mesh, bands at 3 k-points, spin-polarised): 47 s on 32 vCPUs (Intel Xeon)."]}}